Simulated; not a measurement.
{"formula": "NaAgPuS3", "space_group": "P2_1/m", "property": "electric field gradients and quadrupole couplings", "method": {"name": "r²SCAN", "program": "dft", "known_error": "In our tests on 74 crystals, none a known magnet or with a U, 83 quadrupole couplings lay typically 10% from the measured ones, but small ones can be far off, and in four salts with nearly degenerate d orbitals Fe's Mössbauer splittings were mostly 1.6 to 3 times too large."}, "notes": ["The gradients are for atoms at rest. Vzz is the tensor's principal value of largest size. A coupling is the size of eQVzz/h, for the isotope's tabulated quadrupole moment Q (Stone, IAEA, INDC(NDS)-0833, 2021). A site's number counts its element's sites in the structure's order.", "Spin–orbit coupling is left out, which can move the gradients at and beside Pu. In our tests it moved some heavy elements' by next to nothing, and Bi's in Bi₂Se₃ by over half.", "The gradients are those of the magnetic state, whose order, uneven filling of the orbitals or slight distortion can give a site a gradient or an asymmetry that the structure's symmetry forbids. Where it makes a site's atoms differ, the largest is given. An NQR line leaves out the hyperfine field of that order, which would split it.", "The remaining notes are on the crystal's structure and ground state.", "A partly filled 5f shell has several states in r²SCAN, and a calculation can end in one that is up to 0.1 eV per atom above the lowest, with another gap and another ranking of the magnetic orders.", "r²SCAN puts the filled 5f levels of plutonium too high and the empty ones too low, so the real gap may be much wider than r²SCAN's.", "r²SCAN can choose the wrong magnetic order, or give one to a crystal that really has none."], "caution": "Some of these results are doubtful; see the notes after them.", "structure": {"cell": {"a": 7.122, "b": 4.09, "c": 9.969, "beta": 101.52}, "sites": [["Na", "2e", 0.1305, 0.25, 0.1666], ["Ag", "2e", 0.8514, 0.25, 0.4414], ["Pu", "2e", 0.3703, 0.25, 0.8237], ["S", "2e", 0.0147, 0.25, 0.6895], ["S", "2e", 0.5147, 0.25, 0.3125], ["S", "2e", 0.721, 0.25, 0.0093]], "relaxed_in": "r²SCAN", "starting_structure": "a calculated one from the Alexandria database"}, "values": {"sites": {"Na": {"Vzz_1e21_V_per_m2": 0.31, "asymmetry": 0.3, "Vzz_axis": "at 66° to its shortest bond (to S)", "isotope": "23Na", "quadrupole_coupling_size_MHz": 0.781, "highest_NQR_line_MHz": 0.397}, "Ag": {"Vzz_1e21_V_per_m2": -6.38, "asymmetry": 0.18}, "Pu": {"Vzz_1e21_V_per_m2": null}, "S1": {"Vzz_1e21_V_per_m2": -3.68, "asymmetry": 0.46, "isotope": "33S", "quadrupole_coupling_size_MHz": 6.17, "highest_NQR_line_MHz": 3.19}, "S2": {"Vzz_1e21_V_per_m2": 4.45, "asymmetry": 0.18, "isotope": "33S", "quadrupole_coupling_size_MHz": 7.47, "highest_NQR_line_MHz": 3.76}, "S3": {"Vzz_1e21_V_per_m2": -1.04, "asymmetry": 0.73, "isotope": "33S", "quadrupole_coupling_size_MHz": 1.74, "highest_NQR_line_MHz": 0.946}}}, "ground_state": {"method": "r²SCAN", "program": "dft", "energy_above_hull_meV_per_atom": 21, "magnetic_order": "ferromagnetic", "kind_of_order_is_decided_in_this_method": false}, "notes_on_the_results": {"notes": ["In 10²¹ V/m², Vzz comes out as −20.4 (asymmetry 0.86) at Pu. That isn't given as a value, since the f shell may be partly filled, and this calculation can't be relied on for which of its orbitals are filled.", "Where the asymmetry is near 1, Vzz's sign and axis say little.", "The remaining notes are on the crystal's structure and ground state.", "The ground state's moments on plutonium are the spins alone, without the orbital moments that spin–orbit coupling brings. The real moments on plutonium, and their order, may be quite different, or they may vanish.", "The magnetic order is undecided, since the lowest states are too close to rank with confidence.", "The gap depends on the order: in r²SCAN and on the same k-points, another state, with opposed spins and no net moment, has a gap that is 0.07 eV wider."]}, "run_times": {"this_property": ["r²SCAN single point with electric field gradients (12 atoms, 144 k-points, spin-polarised): 48 s on 16 vCPUs (AMD EPYC)."]}}